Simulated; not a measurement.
{"formula": "Ca3La3(BO3)5", "space_group": "P6_3mc", "property": "band gap", "method": {"name": "HSE06, without phonons or spin–orbit coupling, but for the values that name the coupling", "program": "dft"}, "values": {"band_gap_eV": 6.54, "gap_type": "direct", "valence_top_at": "Γ", "conduction_bottom_at": "Γ", "least_direct_gap_eV": 6.54, "band_gap_with_spin_orbit_eV": 6.48}, "structure": {"cell": {"a": 10.52, "c": 6.393}, "sites": [["Ca", "6c", 0.473, 0.527, 0], ["La", "6c", 0.1563, 0.8437, 0.3202], ["B", "2a", 0, 0, 0.4852], ["B", "2b", "1/3", "2/3", 0.3355], ["B", "6c", 0.1989, 0.8011, 0.7863], ["O", "6c", 0.0754, 0.9246, 0.9786], ["O", "6c", 0.2265, 0.7735, 0.9839], ["O", "6c", 0.4096, 0.5904, 0.3351], ["O", "12d", 0.0724, 0.3738, 0.685]], "relaxed_in": "r²SCAN", "starting_structure": "a measured one from the Crystallography Open Database"}, "ground_state": {"method": "r²SCAN", "program": "dft", "energy_above_hull_meV_per_atom": 0, "band_gap_eV": 4.98, "magnetic_order": "none"}, "notes_on_the_results": {"notes": ["The gap with spin–orbit coupling is HSE06's, less the 0.06 eV that the coupling takes from the gap in r²SCAN on this structure."], "on_the_method": {"known_error": "In our tests on 19 crystals other than halides to which it gave over 6 eV, HSE06 missed the measured gap, mostly an edge of absorption, by 0.65 eV on average, and was usually too narrow."}}, "run_times": {"this_property": ["HSE06 single point with band energies (52 atoms, 12 k-points, bands at 4 k-points): 90 s on 16 vCPUs (AMD EPYC).", "r²SCAN+SOC single point with band energies (52 atoms, 36 k-points, with a search for the band edges over many further k-points): 3.5 min on 16 vCPUs (AMD EPYC).", "Together these used 79 vCPU-minutes.", "Of these, the runs added for a study of the band edges with spin–orbit coupling (methods run: r²SCAN+SOC) used 55 vCPU-minutes.", "A calculation may also rest on runs that weren't added for it."]}}